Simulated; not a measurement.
{"material": "amorphous Sr₀.₆Ti₀.₄O₁.₀₂N₀.₂₅ on 4H-SiC", "family": "amorphous insulators on GaN and silicon carbide", "design": {"channel": "4H-SiC", "host": "Sr", "guest": "Ti", "share": 0.4, "nitrogen": 0.2}, "what": "one periodic stack of amorphous Sr₀.₆Ti₀.₄O₁.₀₂N₀.₂₅ and 4H-SiC(0001), with two interfaces", "formula": "Sr27Ti18C120H24N14O54Si120", "method": "Quenched from the melt with the learned potential PET-MAD, and partly relaxed in r²SCAN with the channel's inner planes held. The barriers use this stack's line-up, HSE06 edges for the channel, and dielectric-dependent PBE0 edges for the vibrating glass. The channel is two mirrored halves, whose backs are capped with hydrogen and face each other across a gap.", "check_against_measurements": {"summary": "Barriers for holes were compared with 18 photoemission values from three groups, mostly of simple oxides on GaN. A change of insulator within one group's values was 0.63 eV off, against 1.03 eV for predicting no change, but among the metal oxides alone it was hardly better than predicting no change. Barriers for electrons failed the same check (1.6 eV off, no better than no change), and oxynitrides, the interface's own dipole and the other properties are unchecked.", "properties": {"barrier for holes": {"bar": "missed, with an error in a change of 0.63 eV, where 0.5 was allowed and predicting no change gives 1.03", "least_change_taken_as_resolved": "0.65 eV"}}, "failed": {"barrier for electrons": "an error in a change of 1.63 eV, against a bar of 0.50 and 1.60 for predicting no change"}}, "known_limit": "Against 12 measured cases on GaN and SiC, ten of this method's conduction edges were within about 0.8 eV, as often high as low. MgO's was about 3 eV too low, and that of an oxide of Al and Ti 1.5 eV too high. So a change in the barrier for electrons between insulators was no better than predicting none.", "caveats": ["By our own rule, a cell is partly crystallised if its cations' strongest Bragg peak is over half a perfect crystal's. Glassy ones have 0.15 to 0.4 of it, and some lie between.", "The hybrid's gaps of these glasses can miss those of real films by about 2 eV either way. Silica's is 9.9 eV against a measured 8.9 (Afanas'ev and Stesmans, 2000), and MgO's barriers on GaN are 2.3 eV for holes and 0.1 for electrons, against a measured 1.2 and 2.8 (Supardan and colleagues, 2019)."], "quench_ps": 13.8, "partly_crystallised": false, "strongest_bragg_peak_of_the_cations": 0.217, "barriers_ev": {"electrons": -0.273, "holes": 1.865}, "r2scan_gap_at_one_k_point_ev": 1.016, "largest_force_left_ev_angstrom": 0.042, "structure_from_learned_potential": {"lattice_angstrom": [[9.228, 5.328, 0.0], [-9.228, 5.328, 0.0], [0.0, 0.0, 48.728]], "sites_fractional": [["Si", 0.0015, 0.5032, 0.5647], ["Si", 0.1679, 0.8439, 0.5628], ["Si", 0.0163, 0.0294, 0.5619], ["Si", 0.1537, 0.3062, 0.5622], ["Si", 0.3265, 0.6623, 0.5644], ["Si", 0.3379, 0.1707, 0.5519], ["Si", 0.4921, 0.4991, 0.5638], ["Si", 0.6687, 0.8371, 0.5643], ["Si", 0.5019, 0.0008, 0.5621], ["Si", 0.6677, 0.3366, 0.5654], ["Si", 0.8363, 0.6759, 0.5655], ["Si", 0.8342, 0.1716, 0.5615], ["C", 0.1652, 0.672, 0.5506], ["C", 0.3379, 0.0024, 0.5485], ["C", 0.175, 0.1683, 0.5435], ["C", 0.3236, 0.4923, 0.5509], ["C", 0.498, 0.8314, 0.5504], ["C", 0.5048, 0.3388, 0.5496], ["C", 0.6649, 0.6674, 0.5514], ["C", 0.8363, 0.0053, 0.5497], ["C", 0.666, 0.1703, 0.5498], ["C", 0.8338, 0.5045, 0.5516], ["C", 0.0009, 0.8446, 0.5511], ["C", 0.0012, 0.3351, 0.55], ["Si", 0.1658, 0.6671, 0.5116], ["Si", 0.3338, 0.9988, 0.5094], ["Si", 0.1668, 0.1669, 0.507], ["Si", 0.331, 0.4986, 0.5116], ["Si", 0.4999, 0.8326, 0.5114], ["Si", 0.5023, 0.3358, 0.51], ["Si", 0.6665, 0.6672, 0.5119], ["Si", 0.8334, 0.0001, 0.511], ["Si", 0.6671, 0.1676, 0.511], ["Si", 0.8336, 0.5009, 0.5121], ["Si", 0.999, 0.8348, 0.5116], ["Si", 0.0007, 0.3345, 0.5111], ["C", 0.1667, 0.5, 0.4979], ["C", 0.3333, 0.8333, 0.4979], ["C", 0.1667, 1.0, 0.4979], ["C", 0.3333, 0.3333, 0.4979], ["C", 0.5, 0.6667, 0.4979], ["C", 0.5, 0.1667, 0.4979], ["C", 0.6667, 0.5, 0.4979], ["C", 0.8333, 0.8333, 0.4979], ["C", 0.6667, 1.0, 0.4979], ["C", 0.8333, 0.3333, 0.4979], ["C", 0.0, 0.6667, 0.4979], ["C", 0.0, 0.1667, 0.4979], ["Si", 0.1667, 0.5, 0.459], ["Si", 0.3333, 0.8333, 0.459], ["Si", 0.1667, 1.0, 0.459], ["Si", 0.3333, 0.3333, 0.459], ["Si", 0.5, 0.6667, 0.459], ["Si", 0.5, 0.1667, 0.459], ["Si", 0.6667, 0.5, 0.459], ["Si", 0.8333, 0.8333, 0.459], ["Si", 0.6667, 1.0, 0.459], ["Si", 0.8333, 0.3333, 0.459], ["Si", 0.0, 0.6667, 0.459], ["Si", 0.0, 0.1667, 0.459], ["C", 0.1667, 0.6667, 0.4461], ["C", 0.3333, 0.0, 0.4461], ["C", 0.1667, 0.1667, 0.4461], ["C", 0.3333, 0.5, 0.4461], ["C", 0.5, 0.8333, 0.4461], ["C", 0.5, 0.3333, 0.4461], ["C", 0.6667, 0.6667, 0.4461], ["C", 0.8333, 0.0, 0.4461], ["C", 0.6667, 0.1667, 0.4461], ["C", 0.8333, 0.5, 0.4461], ["C", 0.0, 0.8333, 0.4461], ["C", 0.0, 0.3333, 0.4461], ["Si", 0.1667, 0.6667, 0.4074], ["Si", 0.3333, 0.0, 0.4074], ["Si", 0.1667, 0.1667, 0.4074], ["Si", 0.3333, 0.5, 0.4074], ["Si", 0.5, 0.8333, 0.4074], ["Si", 0.5, 0.3333, 0.4074], ["Si", 0.6667, 0.6667, 0.4074], ["Si", 0.8333, 0.0, 0.4074], ["Si", 0.6667, 0.1667, 0.4074], ["Si", 0.8333, 0.5, 0.4074], ["Si", 0.0, 0.8333, 0.4074], ["Si", 0.0, 0.3333, 0.4074], ["C", 1.0, 0.5, 0.3946], ["C", 0.1667, 0.8333, 0.3946], ["C", 0.0, 0.0, 0.3946], ["C", 0.1667, 0.3333, 0.3946], ["C", 0.3333, 0.6667, 0.3946], ["C", 0.3333, 0.1667, 0.3946], ["C", 0.5, 0.5, 0.3946], ["C", 0.6667, 0.8333, 0.3946], ["C", 0.5, 1.0, 0.3946], ["C", 0.6667, 0.3333, 0.3946], ["C", 0.8333, 0.6667, 0.3946], ["C", 0.8333, 0.1667, 0.3946], ["Si", 1.0, 0.5, 0.3557], ["Si", 0.1667, 0.8333, 0.3557], ["Si", 0.0, 0.0, 0.3557], ["Si", 0.1667, 0.3333, 0.3557], ["Si", 0.3333, 0.6667, 0.3557], ["Si", 0.3333, 0.1667, 0.3557], ["Si", 0.5, 0.5, 0.3557], ["Si", 0.6667, 0.8333, 0.3557], ["Si", 0.5, 1.0, 0.3557], ["Si", 0.6667, 0.3333, 0.3557], ["Si", 0.8333, 0.6667, 0.3557], ["Si", 0.8333, 0.1667, 0.3557], ["C", 0.1667, 0.6667, 0.3428], ["C", 0.3333, 0.0, 0.3428], ["C", 0.1667, 0.1667, 0.3428], ["C", 0.3333, 0.5, 0.3428], ["C", 0.5, 0.8333, 0.3428], ["C", 0.5, 0.3333, 0.3428], ["C", 0.6667, 0.6667, 0.3428], ["C", 0.8333, 0.0, 0.3428], ["C", 0.6667, 0.1667, 0.3428], ["C", 0.8333, 0.5, 0.3428], ["C", 0.0, 0.8333, 0.3428], ["C", 0.0, 0.3333, 0.3428], ["H", 0.1667, 0.6667, 0.3208], ["H", 0.3333, 0.0, 0.3208], ["H", 0.1667, 0.1667, 0.3208], ["H", 0.3333, 0.5, 0.3208], ["H", 0.5, 0.8333, 0.3208], ["H", 0.5, 0.3333, 0.3208], ["H", 0.6667, 0.6667, 0.3208], ["H", 0.8333, 0.0, 0.3208], ["H", 0.6667, 0.1667, 0.3208], ["H", 0.8333, 0.5, 0.3208], ["H", 0.0, 0.8333, 0.3208], ["H", 0.0, 0.3333, 0.3208], ["Si", 0.9948, 0.4997, 0.9985], ["Si", 0.1667, 0.832, 0.9986], ["Si", 0.0006, 0.0053, 0.9967], ["Si", 0.1648, 0.3415, 0.9982], ["Si", 0.3285, 0.669, 0.0033], ["Si", 0.331, 0.1706, 0.0007], ["Si", 0.4968, 0.5015, 0.0012], ["Si", 0.6648, 0.8337, 0.0008], ["Si", 0.4984, 0.0039, 0.9992], ["Si", 0.6622, 0.3331, 0.9996], ["Si", 0.8356, 0.6724, 0.9985], ["Si", 0.8291, 0.1634, 0.9986], ["C", 0.161, 0.6653, 0.0135], ["C", 0.3319, 0.002, 0.0124], ["C", 0.1642, 0.1713, 0.0116], ["C", 0.332, 0.5027, 0.0138], ["C", 0.4994, 0.8377, 0.013], ["C", 0.4981, 0.3358, 0.0132], ["C", 0.6658, 0.6677, 0.0128], ["C", 0.8327, 0.9992, 0.012], ["C", 0.6647, 0.1676, 0.0125], ["C", 0.8296, 0.5015, 0.0119], ["C", 0.002, 0.8388, 0.0115], ["C", 0.9954, 0.333, 0.0119], ["Si", 0.1647, 0.666, 0.0519], ["Si", 0.333, 0.0002, 0.0513], ["Si", 0.1655, 0.167, 0.0509], ["Si", 0.3327, 0.4997, 0.0521], ["Si", 0.5005, 0.8349, 0.0519], ["Si", 0.4999, 0.3338, 0.0519], ["Si", 0.667, 0.6669, 0.0516], ["Si", 0.8339, 0.9999, 0.0511], ["Si", 0.6666, 0.1669, 0.0513], ["Si", 0.8329, 0.5003, 0.051], ["Si", 0.0005, 0.8347, 0.0507], ["Si", 0.999, 0.3332, 0.0509], ["C", 0.1667, 0.5, 0.0645], ["C", 0.3333, 0.8333, 0.0645], ["C", 0.1667, 1.0, 0.0645], ["C", 0.3333, 0.3333, 0.0645], ["C", 0.5, 0.6667, 0.0645], ["C", 0.5, 0.1667, 0.0645], ["C", 0.6667, 0.5, 0.0645], ["C", 0.8333, 0.8333, 0.0645], ["C", 0.6667, 1.0, 0.0645], ["C", 0.8333, 0.3333, 0.0645], ["C", 0.0, 0.6667, 0.0645], ["C", 0.0, 0.1667, 0.0645], ["Si", 0.1667, 0.5, 0.1033], ["Si", 0.3333, 0.8333, 0.1033], ["Si", 0.1667, 1.0, 0.1033], ["Si", 0.3333, 0.3333, 0.1033], ["Si", 0.5, 0.6667, 0.1033], ["Si", 0.5, 0.1667, 0.1033], ["Si", 0.6667, 0.5, 0.1033], ["Si", 0.8333, 0.8333, 0.1033], ["Si", 0.6667, 1.0, 0.1033], ["Si", 0.8333, 0.3333, 0.1033], ["Si", 0.0, 0.6667, 0.1033], ["Si", 0.0, 0.1667, 0.1033], ["C", 0.1667, 0.6667, 0.1163], ["C", 0.3333, 0.0, 0.1163], ["C", 0.1667, 0.1667, 0.1163], ["C", 0.3333, 0.5, 0.1163], ["C", 0.5, 0.8333, 0.1163], ["C", 0.5, 0.3333, 0.1163], ["C", 0.6667, 0.6667, 0.1163], ["C", 0.8333, 0.0, 0.1163], ["C", 0.6667, 0.1667, 0.1163], ["C", 0.8333, 0.5, 0.1163], ["C", 0.0, 0.8333, 0.1163], ["C", 0.0, 0.3333, 0.1163], ["Si", 0.1667, 0.6667, 0.155], ["Si", 0.3333, 0.0, 0.155], ["Si", 0.1667, 0.1667, 0.155], ["Si", 0.3333, 0.5, 0.155], ["Si", 0.5, 0.8333, 0.155], ["Si", 0.5, 0.3333, 0.155], ["Si", 0.6667, 0.6667, 0.155], ["Si", 0.8333, 0.0, 0.155], ["Si", 0.6667, 0.1667, 0.155], ["Si", 0.8333, 0.5, 0.155], ["Si", 0.0, 0.8333, 0.155], ["Si", 0.0, 0.3333, 0.155], ["C", 1.0, 0.5, 0.1678], ["C", 0.1667, 0.8333, 0.1678], ["C", 0.0, 0.0, 0.1678], ["C", 0.1667, 0.3333, 0.1678], ["C", 0.3333, 0.6667, 0.1678], ["C", 0.3333, 0.1667, 0.1678], ["C", 0.5, 0.5, 0.1678], ["C", 0.6667, 0.8333, 0.1678], ["C", 0.5, 1.0, 0.1678], ["C", 0.6667, 0.3333, 0.1678], ["C", 0.8333, 0.6667, 0.1678], ["C", 0.8333, 0.1667, 0.1678], ["Si", 1.0, 0.5, 0.2067], ["Si", 0.1667, 0.8333, 0.2067], ["Si", 0.0, 0.0, 0.2067], ["Si", 0.1667, 0.3333, 0.2067], ["Si", 0.3333, 0.6667, 0.2067], ["Si", 0.3333, 0.1667, 0.2067], ["Si", 0.5, 0.5, 0.2067], ["Si", 0.6667, 0.8333, 0.2067], ["Si", 0.5, 1.0, 0.2067], ["Si", 0.6667, 0.3333, 0.2067], ["Si", 0.8333, 0.6667, 0.2067], ["Si", 0.8333, 0.1667, 0.2067], ["C", 0.1667, 0.6667, 0.2196], ["C", 0.3333, 0.0, 0.2196], ["C", 0.1667, 0.1667, 0.2196], ["C", 0.3333, 0.5, 0.2196], ["C", 0.5, 0.8333, 0.2196], ["C", 0.5, 0.3333, 0.2196], ["C", 0.6667, 0.6667, 0.2196], ["C", 0.8333, 0.0, 0.2196], ["C", 0.6667, 0.1667, 0.2196], ["C", 0.8333, 0.5, 0.2196], ["C", 0.0, 0.8333, 0.2196], ["C", 0.0, 0.3333, 0.2196], ["H", 0.1667, 0.6667, 0.2416], ["H", 0.3333, 0.0, 0.2416], ["H", 0.1667, 0.1667, 0.2416], ["H", 0.3333, 0.5, 0.2416], ["H", 0.5, 0.8333, 0.2416], ["H", 0.5, 0.3333, 0.2416], ["H", 0.6667, 0.6667, 0.2416], ["H", 0.8333, 0.0, 0.2416], ["H", 0.6667, 0.1667, 0.2416], ["H", 0.8333, 0.5, 0.2416], ["H", 0.0, 0.8333, 0.2416], ["H", 0.0, 0.3333, 0.2416], ["O", 0.3326, 0.6761, 0.9693], ["O", 0.3935, 0.1718, 0.8632], ["Ti", 0.7137, 0.5211, 0.8284], ["Sr", 0.6357, 0.517, 0.6298], ["N", 0.7468, 0.2706, 0.7573], ["N", 0.6995, 0.9658, 0.808], ["Sr", 0.7357, 0.8513, 0.7648], ["Ti", 0.8413, 0.7226, 0.6866], ["Sr", 0.3782, 0.9446, 0.8808], ["Sr", 0.4133, 0.4679, 0.689], ["Sr", 0.0581, 0.6849, 0.8053], ["O", 0.3116, 0.8399, 0.8315], ["Ti", 0.574, 0.1033, 0.7473], ["O", 0.9007, 0.6082, 0.6673], ["O", 0.1421, 0.513, 0.8203], ["N", 0.4753, 0.4346, 0.8955], ["O", 0.6421, 0.3195, 0.9659], ["N", 0.5299, 0.3648, 0.8164], ["O", 0.1762, 0.8205, 0.9658], ["Ti", 0.4541, 0.1354, 0.9447], ["O", 0.2427, 0.1187, 0.8134], ["Sr", 0.1713, 0.6337, 0.9327], ["O", 0.6444, 0.818, 0.9662], ["O", 0.3719, 0.6541, 0.6686], ["Sr", 0.3596, 0.1244, 0.6189], ["Sr", 0.3226, 0.7535, 0.7524], ["Sr", 0.2625, 0.0587, 0.6906], ["O", 0.3115, 0.0437, 0.9207], ["O", 0.7494, 0.8884, 0.8549], ["N", 0.0158, 0.5973, 0.7523], ["O", 0.0583, 0.331, 0.7672], ["N", 0.0888, 0.1651, 0.5904], ["O", 0.1753, 0.366, 0.9655], ["Sr", 0.968, 0.1715, 0.6861], ["Sr", 0.6013, 0.8446, 0.6873], ["Sr", 0.9116, 0.9417, 0.6249], ["O", 0.9281, 0.7012, 0.8445], ["O", 0.8477, 0.692, 0.5993], ["N", 0.5795, 0.1026, 0.8352], ["Sr", 0.246, 0.4192, 0.6244], ["Ti", 0.3162, 0.6688, 0.8292], ["Sr", 0.0539, 0.7096, 0.6271], ["N", 0.4524, 0.6423, 0.8507], ["O", 0.4679, 0.4739, 0.5963], ["O", 0.1606, 0.8787, 0.727], ["O", 0.8143, 0.4862, 0.804], ["Ti", 0.6186, 0.7724, 0.8269], ["N", 0.8126, 0.7101, 0.7256], ["Ti", 0.9388, 0.633, 0.8798], ["Ti", 0.714, 0.0508, 0.8548], ["O", 0.9704, 0.3547, 0.7135], ["O", 0.9524, 0.4579, 0.8926], ["Sr", 0.9737, 0.9374, 0.8288], ["O", 0.3503, 0.3622, 0.7639], ["O", 0.9066, 0.2107, 0.8513], ["O", 0.0596, 0.3744, 0.6567], ["O", 0.3141, 0.6508, 0.5973], ["Ti", 0.4748, 0.6645, 0.9523], ["Ti", 0.9889, 0.7563, 0.7442], ["O", 0.8386, 0.6836, 0.9654], ["Sr", 0.1266, 0.5711, 0.6894], ["O", 0.9889, 0.5004, 0.9652], ["O", 0.1877, 0.2368, 0.7157], ["N", 0.6789, 0.8583, 0.5991], ["Ti", 0.4324, 0.1714, 0.8259], ["Ti", 0.5438, 0.3231, 0.8823], ["Sr", 0.6693, 0.5168, 0.9354], ["O", 0.1866, 0.8851, 0.5949], ["O", 0.4943, 0.013, 0.9647], ["O", 0.3807, 0.3095, 0.6516], ["Ti", 0.0085, 0.3288, 0.8816], ["Ti", 0.4054, 0.5558, 0.8865], ["Ti", 0.9408, 0.394, 0.7474], ["O", 0.8293, 0.1782, 0.5953], ["O", 0.6464, 0.0303, 0.8884], ["O", 0.2937, 0.5435, 0.7268], ["Sr", 0.6286, 0.4245, 0.7642], ["O", 0.2636, 0.9247, 0.6514], ["N", 0.4451, 0.6842, 0.9162], ["O", 1.0, 0.5002, 0.5979], ["O", 0.7037, 0.6817, 0.8089], ["O", 0.3423, 0.1832, 0.9666], ["O", 0.719, 0.4504, 0.8639], ["O", 0.9937, 0.8597, 0.7763], ["O", 0.4699, 0.1682, 0.7284], ["Sr", 0.2986, 0.382, 0.8124], ["O", 0.0044, 0.0182, 0.9628], ["O", 0.6515, 0.3306, 0.5987], ["N", 0.7104, 0.037, 0.6488], ["O", 0.8136, 0.1432, 0.9656], ["O", 0.849, 0.6842, 0.9034], ["Sr", 0.8459, 0.2751, 0.8067], ["O", 0.5811, 0.937, 0.7335], ["Ti", 0.2118, 0.3663, 0.7429], ["Sr", 0.3926, 0.8135, 0.6339], ["Sr", 0.1984, 0.2353, 0.9322], ["Ti", 0.6762, 0.0188, 0.6122], ["O", 0.1228, 0.7512, 0.8915], ["Sr", 0.8271, 0.3159, 0.9362], ["Ti", 0.506, 0.9505, 0.808], ["O", 0.2055, 0.4256, 0.8827], ["O", 0.5863, 0.2574, 0.9144], ["O", 0.9661, 0.2066, 0.9091], ["O", 0.6608, 0.6581, 0.6723], ["O", 0.5021, 0.0075, 0.5962], ["O", 0.4908, 0.5095, 0.9665], ["Sr", 0.0384, 0.8555, 0.9349], ["Sr", 0.2534, 0.0838, 0.7625], ["N", 0.4479, 0.0266, 0.779], ["Sr", 0.7653, 0.9772, 0.9285], ["Sr", 0.8511, 0.3361, 0.6337], ["N", 0.4407, 0.7319, 0.7992], ["O", 0.9438, 0.9148, 0.6742]]}, "structure_after_r2scan": {"lattice_angstrom": [[9.228, 5.328, 0.0], [-9.228, 5.328, 0.0], [0.0, 0.0, 48.728]], "sites_fractional": [["Si", 0.0001, 0.498, 0.5643], ["Si", 0.1651, 0.8435, 0.5633], ["Si", 0.0167, 0.027, 0.561], ["Si", 0.1542, 0.3051, 0.5609], ["Si", 0.3261, 0.662, 0.5654], ["Si", 0.3349, 0.1697, 0.5532], ["Si", 0.496, 0.5007, 0.5638], ["Si", 0.671, 0.8348, 0.5646], ["Si", 0.5031, 0.9976, 0.5628], ["Si", 0.6665, 0.3319, 0.5653], ["Si", 0.8365, 0.6699, 0.5652], ["Si", 0.8345, 0.1701, 0.5612], ["C", 0.1647, 0.6711, 0.5513], ["C", 0.3376, 0.0018, 0.5497], ["C", 0.1739, 0.1666, 0.5427], ["C", 0.3246, 0.4924, 0.5515], ["C", 0.4985, 0.8287, 0.551], ["C", 0.5034, 0.3371, 0.5501], ["C", 0.6672, 0.6662, 0.5512], ["C", 0.8365, 0.0041, 0.5496], ["C", 0.6655, 0.167, 0.5499], ["C", 0.8332, 0.5001, 0.5514], ["C", 0.9991, 0.8416, 0.5508], ["C", 0.0013, 0.3328, 0.5494], ["Si", 0.1658, 0.6672, 0.5119], ["Si", 0.334, 0.9993, 0.5099], ["Si", 0.1669, 0.1667, 0.5066], ["Si", 0.3308, 0.4985, 0.5117], ["Si", 0.4999, 0.832, 0.5117], ["Si", 0.5016, 0.3349, 0.5102], ["Si", 0.6669, 0.667, 0.5119], ["Si", 0.8334, 0.9996, 0.5109], ["Si", 0.6669, 0.1669, 0.5111], ["Si", 0.8332, 0.4999, 0.512], ["Si", 0.9986, 0.8344, 0.5114], ["Si", 0.0007, 0.334, 0.5107], ["C", 0.1667, 0.5, 0.4979], ["C", 0.3333, 0.8333, 0.4979], ["C", 0.1667, 1.0, 0.4979], ["C", 0.3333, 0.3333, 0.4979], ["C", 0.5, 0.6667, 0.4979], ["C", 0.5, 0.1667, 0.4979], ["C", 0.6667, 0.5, 0.4979], ["C", 0.8333, 0.8333, 0.4979], ["C", 0.6667, 1.0, 0.4979], ["C", 0.8333, 0.3333, 0.4979], ["C", 0.0, 0.6667, 0.4979], ["C", 0.0, 0.1667, 0.4979], ["Si", 0.1667, 0.5, 0.459], ["Si", 0.3333, 0.8333, 0.459], ["Si", 0.1667, 1.0, 0.459], ["Si", 0.3333, 0.3333, 0.459], ["Si", 0.5, 0.6667, 0.459], ["Si", 0.5, 0.1667, 0.459], ["Si", 0.6667, 0.5, 0.459], ["Si", 0.8333, 0.8333, 0.459], ["Si", 0.6667, 1.0, 0.459], ["Si", 0.8333, 0.3333, 0.459], ["Si", 0.0, 0.6667, 0.459], ["Si", 0.0, 0.1667, 0.459], ["C", 0.1667, 0.6667, 0.4461], ["C", 0.3333, 0.0, 0.4461], ["C", 0.1667, 0.1667, 0.4461], ["C", 0.3333, 0.5, 0.4461], ["C", 0.5, 0.8333, 0.4461], ["C", 0.5, 0.3333, 0.4461], ["C", 0.6667, 0.6667, 0.4461], ["C", 0.8333, 0.0, 0.4461], ["C", 0.6667, 0.1667, 0.4461], ["C", 0.8333, 0.5, 0.4461], ["C", 0.0, 0.8333, 0.4461], ["C", 0.0, 0.3333, 0.4461], ["Si", 0.1667, 0.6667, 0.4074], ["Si", 0.3333, 0.0, 0.4074], ["Si", 0.1667, 0.1667, 0.4074], ["Si", 0.3333, 0.5, 0.4074], ["Si", 0.5, 0.8333, 0.4074], ["Si", 0.5, 0.3333, 0.4074], ["Si", 0.6667, 0.6667, 0.4074], ["Si", 0.8333, 0.0, 0.4074], ["Si", 0.6667, 0.1667, 0.4074], ["Si", 0.8333, 0.5, 0.4074], ["Si", 0.0, 0.8333, 0.4074], ["Si", 0.0, 0.3333, 0.4074], ["C", 1.0, 0.5, 0.3946], ["C", 0.1667, 0.8333, 0.3946], ["C", 0.0, 0.0, 0.3946], ["C", 0.1667, 0.3333, 0.3946], ["C", 0.3333, 0.6667, 0.3946], ["C", 0.3333, 0.1667, 0.3946], ["C", 0.5, 0.5, 0.3946], ["C", 0.6667, 0.8333, 0.3946], ["C", 0.5, 1.0, 0.3946], ["C", 0.6667, 0.3333, 0.3946], ["C", 0.8333, 0.6667, 0.3946], ["C", 0.8333, 0.1667, 0.3946], ["Si", 1.0, 0.5, 0.3557], ["Si", 0.1667, 0.8333, 0.3557], ["Si", 0.0, 0.0, 0.3557], ["Si", 0.1667, 0.3333, 0.3557], ["Si", 0.3333, 0.6667, 0.3557], ["Si", 0.3333, 0.1667, 0.3557], ["Si", 0.5, 0.5, 0.3557], ["Si", 0.6667, 0.8333, 0.3557], ["Si", 0.5, 1.0, 0.3557], ["Si", 0.6667, 0.3333, 0.3557], ["Si", 0.8333, 0.6667, 0.3557], ["Si", 0.8333, 0.1667, 0.3557], ["C", 0.1667, 0.6667, 0.3428], ["C", 0.3333, 0.0, 0.3428], ["C", 0.1667, 0.1667, 0.3428], ["C", 0.3333, 0.5, 0.3428], ["C", 0.5, 0.8333, 0.3428], ["C", 0.5, 0.3333, 0.3428], ["C", 0.6667, 0.6667, 0.3428], ["C", 0.8333, 0.0, 0.3428], ["C", 0.6667, 0.1667, 0.3428], ["C", 0.8333, 0.5, 0.3428], ["C", 0.0, 0.8333, 0.3428], ["C", 0.0, 0.3333, 0.3428], ["H", 0.1667, 0.6667, 0.3208], ["H", 0.3333, 0.0, 0.3208], ["H", 0.1667, 0.1667, 0.3208], ["H", 0.3333, 0.5, 0.3208], ["H", 0.5, 0.8333, 0.3208], ["H", 0.5, 0.3333, 0.3208], ["H", 0.6667, 0.6667, 0.3208], ["H", 0.8333, 0.0, 0.3208], ["H", 0.6667, 0.1667, 0.3208], ["H", 0.8333, 0.5, 0.3208], ["H", 0.0, 0.8333, 0.3208], ["H", 0.0, 0.3333, 0.3208], ["Si", 0.9946, 0.4967, 0.9991], ["Si", 0.1684, 0.8279, 0.9992], ["Si", 0.0033, 0.0015, 0.9972], ["Si", 0.1657, 0.3388, 0.9984], ["Si", 0.3314, 0.6662, 0.0034], ["Si", 0.3334, 0.1667, 0.0009], ["Si", 0.4987, 0.4983, 0.0017], ["Si", 0.6651, 0.8305, 0.0013], ["Si", 0.4999, 0.0, 0.0004], ["Si", 0.6642, 0.3296, 0.9999], ["Si", 0.8361, 0.6708, 0.9987], ["Si", 0.8309, 0.1606, 0.9995], ["C", 0.163, 0.6617, 0.0136], ["C", 0.3328, 0.9989, 0.0127], ["C", 0.1666, 0.1693, 0.0114], ["C", 0.3333, 0.4996, 0.0138], ["C", 0.5003, 0.8347, 0.0135], ["C", 0.4996, 0.3326, 0.0132], ["C", 0.6666, 0.6653, 0.0131], ["C", 0.8344, 0.9962, 0.0122], ["C", 0.6665, 0.165, 0.013], ["C", 0.8302, 0.4998, 0.0121], ["C", 0.0036, 0.8355, 0.0117], ["C", 0.9967, 0.3308, 0.0122], ["Si", 0.1651, 0.6653, 0.0519], ["Si", 0.3329, 0.9996, 0.0515], ["Si", 0.166, 0.1668, 0.0509], ["Si", 0.3327, 0.4992, 0.0521], ["Si", 0.5005, 0.8343, 0.0521], ["Si", 0.5001, 0.3334, 0.0519], ["Si", 0.6671, 0.6664, 0.0517], ["Si", 0.8341, 0.9991, 0.0512], ["Si", 0.6669, 0.1666, 0.0516], ["Si", 0.8327, 0.4999, 0.0511], ["Si", 0.0008, 0.8341, 0.0508], ["Si", 0.9993, 0.3328, 0.051], ["C", 0.1667, 0.5, 0.0645], ["C", 0.3333, 0.8333, 0.0645], ["C", 0.1667, 1.0, 0.0645], ["C", 0.3333, 0.3333, 0.0645], ["C", 0.5, 0.6667, 0.0645], ["C", 0.5, 0.1667, 0.0645], ["C", 0.6667, 0.5, 0.0645], ["C", 0.8333, 0.8333, 0.0645], ["C", 0.6667, 1.0, 0.0645], ["C", 0.8333, 0.3333, 0.0645], ["C", 0.0, 0.6667, 0.0645], ["C", 0.0, 0.1667, 0.0645], ["Si", 0.1667, 0.5, 0.1033], ["Si", 0.3333, 0.8333, 0.1033], ["Si", 0.1667, 1.0, 0.1033], ["Si", 0.3333, 0.3333, 0.1033], ["Si", 0.5, 0.6667, 0.1033], ["Si", 0.5, 0.1667, 0.1033], ["Si", 0.6667, 0.5, 0.1033], ["Si", 0.8333, 0.8333, 0.1033], ["Si", 0.6667, 1.0, 0.1033], ["Si", 0.8333, 0.3333, 0.1033], ["Si", 0.0, 0.6667, 0.1033], ["Si", 0.0, 0.1667, 0.1033], ["C", 0.1667, 0.6667, 0.1163], ["C", 0.3333, 0.0, 0.1163], ["C", 0.1667, 0.1667, 0.1163], ["C", 0.3333, 0.5, 0.1163], ["C", 0.5, 0.8333, 0.1163], ["C", 0.5, 0.3333, 0.1163], ["C", 0.6667, 0.6667, 0.1163], ["C", 0.8333, 0.0, 0.1163], ["C", 0.6667, 0.1667, 0.1163], ["C", 0.8333, 0.5, 0.1163], ["C", 0.0, 0.8333, 0.1163], ["C", 0.0, 0.3333, 0.1163], ["Si", 0.1667, 0.6667, 0.155], ["Si", 0.3333, 0.0, 0.155], ["Si", 0.1667, 0.1667, 0.155], ["Si", 0.3333, 0.5, 0.155], ["Si", 0.5, 0.8333, 0.155], ["Si", 0.5, 0.3333, 0.155], ["Si", 0.6667, 0.6667, 0.155], ["Si", 0.8333, 0.0, 0.155], ["Si", 0.6667, 0.1667, 0.155], ["Si", 0.8333, 0.5, 0.155], ["Si", 0.0, 0.8333, 0.155], ["Si", 0.0, 0.3333, 0.155], ["C", 1.0, 0.5, 0.1678], ["C", 0.1667, 0.8333, 0.1678], ["C", 0.0, 0.0, 0.1678], ["C", 0.1667, 0.3333, 0.1678], ["C", 0.3333, 0.6667, 0.1678], ["C", 0.3333, 0.1667, 0.1678], ["C", 0.5, 0.5, 0.1678], ["C", 0.6667, 0.8333, 0.1678], ["C", 0.5, 1.0, 0.1678], ["C", 0.6667, 0.3333, 0.1678], ["C", 0.8333, 0.6667, 0.1678], ["C", 0.8333, 0.1667, 0.1678], ["Si", 1.0, 0.5, 0.2067], ["Si", 0.1667, 0.8333, 0.2067], ["Si", 0.0, 0.0, 0.2067], ["Si", 0.1667, 0.3333, 0.2067], ["Si", 0.3333, 0.6667, 0.2067], ["Si", 0.3333, 0.1667, 0.2067], ["Si", 0.5, 0.5, 0.2067], ["Si", 0.6667, 0.8333, 0.2067], ["Si", 0.5, 1.0, 0.2067], ["Si", 0.6667, 0.3333, 0.2067], ["Si", 0.8333, 0.6667, 0.2067], ["Si", 0.8333, 0.1667, 0.2067], ["C", 0.1667, 0.6667, 0.2196], ["C", 0.3333, 0.0, 0.2196], ["C", 0.1667, 0.1667, 0.2196], ["C", 0.3333, 0.5, 0.2196], ["C", 0.5, 0.8333, 0.2196], ["C", 0.5, 0.3333, 0.2196], ["C", 0.6667, 0.6667, 0.2196], ["C", 0.8333, 0.0, 0.2196], ["C", 0.6667, 0.1667, 0.2196], ["C", 0.8333, 0.5, 0.2196], ["C", 0.0, 0.8333, 0.2196], ["C", 0.0, 0.3333, 0.2196], ["H", 0.1667, 0.6667, 0.2416], ["H", 0.3333, 0.0, 0.2416], ["H", 0.1667, 0.1667, 0.2416], ["H", 0.3333, 0.5, 0.2416], ["H", 0.5, 0.8333, 0.2416], ["H", 0.5, 0.3333, 0.2416], ["H", 0.6667, 0.6667, 0.2416], ["H", 0.8333, 0.0, 0.2416], ["H", 0.6667, 0.1667, 0.2416], ["H", 0.8333, 0.5, 0.2416], ["H", 0.0, 0.8333, 0.2416], ["H", 0.0, 0.3333, 0.2416], ["O", 0.3428, 0.6719, 0.9693], ["O", 0.4156, 0.1336, 0.8647], ["Ti", 0.7376, 0.4751, 0.8295], ["Sr", 0.6426, 0.5002, 0.6286], ["N", 0.773, 0.2313, 0.7578], ["N", 0.7282, 0.9251, 0.8077], ["Sr", 0.7527, 0.8071, 0.7631], ["Ti", 0.8498, 0.6921, 0.6858], ["Sr", 0.4029, 0.908, 0.8837], ["Sr", 0.4088, 0.4538, 0.6866], ["Sr", 0.0774, 0.6337, 0.8052], ["O", 0.3324, 0.785, 0.8305], ["Ti", 0.6045, 0.0618, 0.7468], ["O", 0.9201, 0.5905, 0.6659], ["O", 0.1683, 0.4601, 0.8175], ["N", 0.4759, 0.4, 0.8985], ["O", 0.6464, 0.3111, 0.9662], ["N", 0.5538, 0.318, 0.818], ["O", 0.18, 0.8116, 0.9666], ["Ti", 0.463, 0.125, 0.9454], ["O", 0.2684, 0.0681, 0.8146], ["Sr", 0.1732, 0.6119, 0.9346], ["O", 0.6442, 0.8124, 0.9668], ["O", 0.3957, 0.6718, 0.6777], ["Sr", 0.3675, 0.1057, 0.6189], ["Sr", 0.3536, 0.7156, 0.7486], ["Sr", 0.2977, 0.032, 0.6923], ["O", 0.3261, 0.0281, 0.9208], ["O", 0.7693, 0.8429, 0.8544], ["N", 0.0379, 0.5526, 0.7522], ["O", 0.0686, 0.27, 0.7642], ["N", 0.0959, 0.1615, 0.59], ["O", 0.1749, 0.3627, 0.9654], ["Sr", 0.0056, 0.1627, 0.6813], ["Sr", 0.6489, 0.8426, 0.6863], ["Sr", 0.9254, 0.9158, 0.6216], ["O", 0.9515, 0.6615, 0.8443], ["O", 0.8509, 0.6789, 0.599], ["N", 0.5906, 0.0448, 0.8366], ["Sr", 0.2475, 0.395, 0.62], ["Ti", 0.3412, 0.6196, 0.8264], ["Sr", 0.0815, 0.6951, 0.6253], ["N", 0.4762, 0.599, 0.8494], ["O", 0.4807, 0.486, 0.5965], ["O", 0.1898, 0.8325, 0.7262], ["O", 0.8396, 0.4299, 0.807], ["Ti", 0.6437, 0.7262, 0.8262], ["N", 0.8452, 0.6806, 0.7252], ["Ti", 0.9623, 0.6087, 0.8808], ["Ti", 0.7349, 0.0059, 0.8555], ["O", 0.9774, 0.3224, 0.7101], ["O", 0.9716, 0.4357, 0.8922], ["Sr", 0.9934, 0.8909, 0.827], ["O", 0.3657, 0.2997, 0.7655], ["O", 0.923, 0.1729, 0.8525], ["O", 0.0906, 0.3826, 0.6556], ["O", 0.3102, 0.6504, 0.5987], ["Ti", 0.4816, 0.6568, 0.9518], ["Ti", 0.0165, 0.7154, 0.7438], ["O", 0.838, 0.6848, 0.9656], ["Sr", 0.1313, 0.5618, 0.6902], ["O", 0.9845, 0.4946, 0.9658], ["O", 0.2084, 0.1963, 0.7139], ["N", 0.6887, 0.8537, 0.5998], ["Ti", 0.4567, 0.1247, 0.8281], ["Ti", 0.5529, 0.2955, 0.8838], ["Sr", 0.6783, 0.5055, 0.9364], ["O", 0.1715, 0.8869, 0.5954], ["O", 0.4973, 0.0033, 0.9659], ["O", 0.378, 0.2942, 0.6492], ["Ti", 0.0233, 0.3027, 0.8816], ["Ti", 0.4176, 0.5263, 0.8864], ["Ti", 0.9629, 0.3498, 0.7453], ["O", 0.8353, 0.1773, 0.595], ["O", 0.6736, 0.9921, 0.8892], ["O", 0.3127, 0.4914, 0.7302], ["Sr", 0.6532, 0.3788, 0.7658], ["O", 0.284, 0.9065, 0.6513], ["N", 0.4447, 0.6581, 0.9151], ["O", 0.9983, 0.486, 0.5973], ["O", 0.7312, 0.635, 0.8093], ["O", 0.3474, 0.1727, 0.9668], ["O", 0.7289, 0.4239, 0.8664], ["O", 0.0263, 0.8134, 0.7765], ["O", 0.4951, 0.121, 0.7285], ["Sr", 0.3229, 0.3289, 0.8136], ["O", 0.0107, 0.0105, 0.9632], ["O", 0.6498, 0.3202, 0.5987], ["N", 0.7286, 0.0392, 0.6486], ["O", 0.8181, 0.1387, 0.9666], ["O", 0.8695, 0.6546, 0.9048], ["Sr", 0.8867, 0.2288, 0.8051], ["O", 0.6204, 0.9011, 0.7337], ["Ti", 0.2343, 0.3118, 0.7435], ["Sr", 0.4226, 0.7998, 0.6368], ["Sr", 0.2174, 0.2362, 0.9334], ["Ti", 0.6885, 0.0172, 0.6124], ["O", 0.1434, 0.7316, 0.8927], ["Sr", 0.8391, 0.3063, 0.9362], ["Ti", 0.5338, 0.9045, 0.807], ["O", 0.2194, 0.3975, 0.8816], ["O", 0.6036, 0.2357, 0.9148], ["O", 0.9858, 0.1949, 0.9109], ["O", 0.6629, 0.6186, 0.6746], ["O", 0.5075, 0.9982, 0.5972], ["O", 0.4952, 0.5036, 0.9668], ["Sr", 0.0515, 0.847, 0.9348], ["Sr", 0.2827, 0.0325, 0.7642], ["N", 0.4798, 0.9806, 0.778], ["Sr", 0.7986, 0.9729, 0.933], ["Sr", 0.8655, 0.3309, 0.6349], ["N", 0.474, 0.6896, 0.7974], ["O", 0.9261, 0.8825, 0.6731]]}, "definitions": "The barrier for holes is the channel's valence edge less the insulator's, and that for electrons is the insulator's conduction edge less the channel's. By our own rule, the glass's valence edge passes over one filled level for every 20 anions, which in oxides usually puts it 0.2 to 0.7 eV under the highest, and with nitrogen can put it further. Its conduction edge passes over up to as many empty levels that are spread over fewer than ten atoms.", "run_times": ["r²SCAN and HSE06 on the channel's crystal (8 atoms): 8 s on 16 vCPUs (Intel Xeon).", "melt, quench and vibrations of the glass with PET-MAD, 6 runs (102 atoms): 1,226 to 2,129 s each on 4 vCPUs (AMD EPYC, Intel Xeon).", "r²SCAN relaxation of the glass in the DFT code, 6 runs (102 atoms): 245 to 1,221 s each on 16 vCPUs (Intel Xeon).", "levels of the glass in the DFT code, once with HSE06 and twice with dielectric-dependent PBE0, 6 runs (102 atoms): 461 to 1,799 s each on 16 vCPUs (Intel Xeon).", "melt and quench of the insulator on the channel with PET-MAD, 10 runs (281 atoms): 796 to 1,442 s each on 16 vCPUs (AMD EPYC, Intel Xeon).", "r²SCAN relaxation of the stack in the DFT code, 10 runs (377 atoms): 291 to 972 s each on 16 vCPUs (Intel Xeon)."]}